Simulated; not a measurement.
{"material": "amorphous SiO₂/largely crystalline HfO₂ with an oxide layer of 75% Lu and 25% Pm", "family": "dipole layers between amorphous silica and largely crystalline hafnia", "design": {"dopant": "Pm", "codopant": "Lu", "share": 75}, "added_cations_1e14_per_cm2": {"Lu": 5.44, "Pm": 1.81}, "method": "Learned potentials made this structure. NEP89 quenched the two films, and PET-MAD relaxed them, and then, with every mass set to 25 u, melted the middle of the stack at 5000 K, held it at 3200 K for 4.5 ps, cooled it to 1400 K in 9 ps and then to 100 K, and relaxed it. r²SCAN in our DFT code at 500 eV (PAW, Γ point, dipole correction) then relaxed it for up to 12 steps, towards 0.12 eV/Å. Atoms tagged 0 stayed where the potentials put them, and those tagged 2 moved as one body. The undoped stacks' and crystalline oxides' values were calculated beforehand in our DFT code, with the same PAW files. A threshold shift is the vacuum step of a blank, which is the same stack with a layer of HfO₂, less this stack's. The learned potential is poor for open 4f shells, so it melted La in place of Pm, and only the DFT relaxation tells the two apart. There Pm is trivalent, with its 4f electrons held in the core, so their levels are left out of the gap.", "check_against_measurements": "This method missed its check: for six elements, differences between mean shifts were 0.32 V off, where 0.25 was allowed and predicting no change gives 0.44. That supports a large change's direction, and not its size. The other quantities are unchecked. No measured shift was compared for Lu. No measured shift was compared for Pm.", "limits": "There is no silicon channel, gate metal or fixed charge, and the layer was put at the interface by hand. The potentials have no explicit long-range electrostatics. PET-MAD's energies favour large dipoles more than r²SCAN's do, so it probably exaggerates differences between layers. The slab's free faces can set its gap. The melt's height is fixed by an assumed volume for each oxide, which the added thickness mostly repeats.", "note": "This is one small glass. Its step scatters from glass to glass by 0.6 to 1.2 V, depending on the layer, so only the mean of many is a prediction. A state's shares are as our DFT code divides it among the atoms, and another division would give other shares.", "caution": "Some of these results are doubtful; see the notes after them.", "zero_of_the_shifts": "The blank only adds HfO₂ to HfO₂, which should shift nothing, yet its vacuum step lies 0.26 ± 0.05 V from that of the stack with no layer, for an unknown cause. So the zero of these shifts is unsure by about that much, and those from the blank were mostly more negative than the measured ones.", "threshold_shift_of_all_cells_V": {"mean": -0.288, "standard_error": 0.068, "cells": 128, "mean_from_the_stack_with_no_layer": -0.024}, "r2SCAN": {"vacuum_step_hafnia_less_silica_eV": -2.025, "slab_gap_eV": 3.532, "highest_filled_state_shares": {"O": 0.95, "Si": 0.04, "Hf": 0.0, "Pm": 0.0, "Lu": 0.0}, "lowest_empty_state_shares": {"O": 0.45, "Si": 0.0, "Hf": 0.53, "Pm": 0.0, "Lu": 0.02}, "threshold_shift_V": 1.229, "largest_force_left_eV_per_angstrom": 0.113, "dopants": {"Lu": {"effective_coordination_number": 5.02, "oxygen_bond_angstrom": 2.214, "share_of_its_oxygens_on_Si": 0.37, "share_of_its_oxygens_on_Hf": 0.78}, "Pm": {"effective_coordination_number": 4.98, "oxygen_bond_angstrom": 2.334, "share_of_its_oxygens_on_Si": 0.75, "share_of_its_oxygens_on_Hf": 0.42}}, "Si_O_Si_bridges": 39, "oxygens_on_one_Si": 18, "O_O_bonds": 0}, "structure_from_the_learned_potentials": {"cell_angstrom": [10.5, 10.5, 29.0], "elements": "O Si O O Si O O O Si O O O Si Si O O Si O O Si Si Si O O O O O O O Si Si O O Si O Si Si O Si O O O O O O O Si O O Si O Si O Si O Si O O O Si O O O Si O O Si Si O O O O O O Hf O O Hf O Hf O Hf O O Hf O O O O O O Hf O O Hf Hf O O Hf O Hf O O O O O O Hf Hf Hf O Hf O Hf Hf O Hf O O O O Hf O O O Hf Hf O O Hf O O O Hf O O Hf O O O Hf O O O O Pm O O Lu Lu O Lu O O O Lu O O O Pm Lu Lu O O", "tags": "11101001111001111000000001101101110011010000100011111010011010010000101122212222121121212211212111112211211111222112112211221221122212111222122111111111111111111111", "positions_angstrom": [[1.732, 8.017, 16.003], [8.494, 5.805, 16.201], [5.969, 6.163, 9.219], [5.727, 4.44, 7.448], [1.539, 9.668, 16.335], [9.86, 3.636, 6.048], [4.069, 10.345, 7.787], [7.732, 7.539, 10.606], [2.01, 0.669, 10.832], [6.894, 3.91, 9.849], [9.387, 0.408, 13.196], [3.89, 1.062, 5.444], [5.192, 7.603, 6.232], [6.024, 1.185, 11.126], [0.846, 4.841, 10.299], [3.172, 5.765, 9.27], [1.578, 6.041, 9.429], [2.062, 2.992, 5.797], [9.553, 6.292, 6.206], [6.739, 4.906, 8.606], [4.602, 10.347, 6.242], [10.162, 10.208, 6.674], [0.714, 2.523, 7.985], [4.682, 3.587, 5.36], [3.867, 2.398, 7.703], [8.26, 8.639, 13.156], [2.162, 9.582, 10.874], [0.279, 1.008, 5.877], [9.017, 2.405, 9.395], [8.416, 8.58, 9.581], [3.622, 2.554, 6.083], [0.284, 8.722, 12.52], [4.86, 1.926, 12.047], [9.319, 9.544, 12.317], [6.201, 0.14, 6.409], [4.479, 6.776, 9.076], [1.564, 8.266, 11.578], [0.583, 1.279, 10.417], [4.22, 1.172, 8.729], [3.071, 1.255, 9.83], [7.399, 4.626, 5.472], [4.439, 8.884, 5.534], [8.222, 4.952, 7.919], [5.248, 6.187, 5.438], [5.6, 1.353, 9.54], [1.017, 6.368, 7.914], [5.783, 4.693, 5.856], [9.318, 7.638, 8.542], [0.69, 3.473, 12.669], [0.072, 4.596, 11.735], [2.523, 7.568, 12.693], [3.828, 1.311, 13.112], [8.964, 4.246, 11.384], [8.778, 4.847, 6.373], [6.164, 10.159, 11.497], [7.301, 9.563, 6.912], [8.658, 9.953, 6.133], [2.35, 1.094, 12.371], [2.904, 10.345, 15.843], [10.303, 7.266, 7.298], [7.408, 1.999, 11.431], [10.142, 0.188, 8.228], [4.367, 7.405, 7.603], [8.114, 3.12, 10.525], [7.586, 9.566, 8.515], [0.325, 8.695, 6.644], [10.347, 1.604, 8.996], [0.586, 2.57, 6.369], [10.374, 5.949, 12.667], [6.732, 8.081, 6.51], [9.17, 9.601, 10.677], [4.358, 7.852, 10.25], [8.774, 9.514, 21.625], [5.275, 6.792, 21.824], [1.775, 8.266, 23.21], [5.242, 10.04, 17.867], [3.516, 1.87, 23.634], [0.021, 0.429, 22.104], [5.268, 4.262, 21.628], [0.021, 5.678, 22.111], [9.978, 8.358, 19.349], [5.277, 8.265, 23.215], [3.554, 5.559, 20.109], [0.992, 3.159, 18.814], [7.022, 0.428, 22.111], [3.409, 0.176, 19.934], [7.02, 1.867, 23.639], [7.137, 5.547, 19.999], [0.025, 9.561, 23.577], [1.772, 6.791, 21.822], [9.91, 5.039, 16.203], [8.081, 3.1, 19.751], [1.771, 1.542, 21.818], [8.312, 6.957, 17.367], [8.769, 3.014, 23.215], [1.848, 1.349, 19.291], [0.189, 10.204, 15.625], [3.364, 4.725, 17.646], [4.93, 0.036, 15.734], [9.078, 1.842, 18.646], [1.769, 3.013, 23.211], [7.028, 9.561, 23.587], [0.091, 5.775, 20.014], [8.063, 6.411, 14.755], [3.524, 7.121, 23.634], [4.403, 10.418, 13.702], [7.02, 0.766, 19.957], [3.221, 3.482, 15.931], [8.751, 10.103, 19.307], [6.519, 8.472, 17.646], [0.021, 1.866, 23.635], [3.522, 5.678, 22.109], [8.774, 6.792, 21.823], [10.03, 3.195, 17.203], [1.862, 4.948, 19.354], [8.771, 1.544, 21.822], [3.251, 6.647, 16.783], [7.473, 8.344, 19.429], [3.527, 9.564, 23.586], [0.026, 7.119, 23.638], [8.929, 4.404, 18.558], [8.789, 6.656, 19.344], [5.28, 9.512, 21.629], [5.272, 1.54, 21.825], [8.176, 9.904, 17.432], [8.776, 8.265, 23.212], [7.022, 5.677, 22.112], [0.178, 0.348, 20.035], [2.023, 6.858, 18.452], [3.522, 0.428, 22.108], [7.012, 4.31, 23.589], [1.778, 9.513, 21.625], [7.153, 4.889, 16.422], [5.269, 3.016, 23.214], [4.641, 1.894, 16.939], [1.304, 2.78, 16.216], [5.044, 1.246, 19.041], [8.763, 4.264, 21.631], [7.026, 7.118, 23.64], [1.769, 4.262, 21.628], [5.951, 5.854, 14.821], [0.014, 4.31, 23.585], [3.518, 4.313, 23.586], [6.543, 1.109, 15.159], [3.515, 2.559, 19.356], [0.609, 1.743, 14.104], [6.314, 3.046, 18.72], [6.381, 9.048, 15.681], [1.504, 8.62, 19.587], [8.206, 6.61, 12.424], [2.434, 5.348, 15.33], [5.255, 5.031, 19.078], [8.909, 2.198, 15.894], [6.159, 6.194, 12.917], [3.295, 2.266, 14.31], [6.611, 2.815, 16.35], [1.195, 7.329, 10.338], [1.556, 10.099, 17.975], [4.504, 7.08, 15.225], [5.104, 8.359, 12.232], [1.282, 6.736, 14.177], [8.322, 10.363, 15.257], [5.118, 6.903, 17.838], [5.1, 4.081, 15.247]]}, "structure_after_r2SCAN": {"cell_angstrom": [10.5, 10.5, 29.0], "elements": "O Si O O Si O O O Si O O O Si Si O O Si O O Si Si Si O O O O O O O Si Si O O Si O Si Si O Si O O O O O O O Si O O Si O Si O Si O Si O O O Si O O O Si O O Si Si O O O O O O Hf O O Hf O Hf O Hf O O Hf O O O O O O Hf O O Hf Hf O O Hf O Hf O O O O O O Hf Hf Hf O Hf O Hf Hf O Hf O O O O Hf O O O Hf Hf O O Hf O O O Hf O O Hf O O O Hf O O O O Pm O O Lu Lu O Lu O O O Lu O O O Pm Lu Lu O O", "tags": "11101001111001111000000001101101110011010000100011111010011010010000101122212222121121212211212111112211211111222112112211221221122212111222122111111111111111111111", "positions_angstrom": [[1.843, 7.909, 15.76], [8.631, 5.676, 15.942], [5.974, 6.168, 9.217], [5.727, 4.44, 7.448], [1.671, 9.557, 16.063], [9.86, 3.636, 6.048], [4.069, 10.345, 7.787], [7.71, 7.575, 10.594], [2.007, 0.633, 10.722], [6.901, 3.917, 9.857], [9.554, 0.412, 13.012], [3.89, 1.062, 5.444], [5.192, 7.603, 6.232], [6.093, 1.081, 11.049], [0.88, 4.737, 10.202], [3.212, 5.712, 9.239], [1.616, 5.962, 9.376], [2.062, 2.992, 5.797], [9.553, 6.292, 6.206], [6.739, 4.906, 8.606], [4.602, 10.347, 6.242], [10.162, 10.208, 6.674], [0.714, 2.523, 7.985], [4.682, 3.587, 5.36], [3.867, 2.398, 7.703], [8.513, 8.617, 13.132], [2.143, 9.56, 10.535], [0.279, 1.008, 5.877], [9.004, 2.395, 9.36], [8.418, 8.583, 9.553], [3.622, 2.554, 6.083], [0.477, 8.719, 12.386], [4.891, 1.783, 11.948], [9.511, 9.514, 12.203], [6.201, 0.14, 6.409], [4.479, 6.776, 9.076], [1.723, 8.268, 11.396], [0.585, 1.295, 10.408], [4.22, 1.172, 8.729], [3.094, 1.339, 9.839], [7.399, 4.626, 5.472], [4.439, 8.884, 5.534], [8.222, 4.952, 7.919], [5.248, 6.187, 5.438], [5.64, 1.298, 9.482], [1.017, 6.368, 7.914], [5.783, 4.693, 5.856], [9.318, 7.638, 8.542], [0.784, 3.401, 12.588], [0.144, 4.505, 11.652], [2.731, 7.634, 12.508], [3.87, 1.099, 12.964], [9.012, 4.201, 11.36], [8.778, 4.847, 6.373], [6.288, 10.06, 11.402], [7.301, 9.563, 6.912], [8.658, 9.953, 6.133], [2.358, 0.864, 12.304], [3.065, 10.206, 15.63], [10.303, 7.266, 7.298], [7.425, 1.967, 11.401], [10.142, 0.188, 8.228], [4.367, 7.405, 7.603], [8.116, 3.1, 10.502], [7.586, 9.566, 8.515], [0.325, 8.695, 6.644], [10.347, 1.604, 8.996], [0.586, 2.57, 6.369], [10.502, 5.898, 12.53], [6.732, 8.081, 6.51], [9.266, 9.561, 10.596], [4.316, 7.865, 10.222], [8.916, 9.423, 21.3], [5.417, 6.7, 21.499], [1.917, 8.174, 22.885], [5.4, 9.878, 17.6], [3.658, 1.779, 23.309], [0.163, 0.338, 21.779], [5.41, 4.171, 21.303], [0.163, 5.587, 21.786], [10.12, 8.255, 19.033], [5.419, 8.174, 22.89], [3.704, 5.478, 19.795], [1.111, 3.049, 18.554], [7.164, 0.336, 21.786], [3.55, 0.079, 19.62], [7.162, 1.776, 23.314], [7.268, 5.44, 19.684], [0.167, 9.47, 23.252], [1.914, 6.7, 21.497], [10.056, 4.934, 15.927], [8.231, 3.009, 19.438], [1.913, 1.45, 21.493], [8.458, 6.841, 17.089], [8.911, 2.923, 22.89], [1.978, 1.247, 18.984], [0.344, 10.116, 15.342], [3.506, 4.598, 17.38], [5.08, -0.14, 15.497], [9.194, 1.742, 18.329], [1.911, 2.922, 22.886], [7.17, 9.47, 23.262], [0.246, 5.684, 19.707], [8.171, 6.314, 14.528], [3.666, 7.03, 23.309], [4.476, 10.191, 13.483], [7.152, 0.63, 19.644], [3.343, 3.368, 15.684], [8.889, 9.986, 18.986], [6.682, 8.322, 17.366], [0.163, 1.775, 23.31], [3.664, 5.587, 21.784], [8.916, 6.701, 21.498], [10.154, 3.087, 16.906], [2.011, 4.829, 19.062], [8.913, 1.453, 21.497], [3.375, 6.513, 16.501], [7.618, 8.226, 19.149], [3.669, 9.472, 23.261], [0.168, 7.028, 23.313], [9.08, 4.315, 18.279], [8.938, 6.545, 19.055], [5.422, 9.421, 21.304], [5.414, 1.449, 21.5], [8.323, 9.749, 17.12], [8.918, 8.174, 22.887], [7.164, 5.586, 21.787], [0.3, 0.269, 19.722], [2.161, 6.734, 18.159], [3.664, 0.336, 21.783], [7.154, 4.218, 23.264], [1.92, 9.421, 21.3], [7.306, 4.746, 16.166], [5.411, 2.924, 22.889], [4.813, 1.74, 16.676], [1.433, 2.636, 15.986], [5.191, 1.126, 18.728], [8.905, 4.173, 21.306], [7.168, 7.026, 23.315], [1.911, 4.171, 21.303], [6.045, 5.799, 14.628], [0.156, 4.218, 23.26], [3.66, 4.221, 23.261], [6.663, 0.928, 14.875], [3.656, 2.462, 19.045], [0.736, 1.644, 13.948], [6.467, 2.918, 18.413], [6.488, 8.837, 15.4], [1.638, 8.491, 19.286], [8.346, 6.57, 12.313], [2.546, 5.208, 15.087], [5.393, 4.87, 18.766], [9.049, 2.109, 15.589], [6.265, 6.188, 12.749], [3.382, 2.066, 14.161], [6.753, 2.676, 16.011], [1.236, 7.224, 10.307], [1.668, 9.972, 17.696], [4.522, 6.992, 14.88], [5.229, 8.256, 12.126], [1.479, 6.685, 13.925], [8.457, 10.194, 14.939], [5.306, 6.716, 17.444], [5.208, 3.997, 14.992]]}, "notes_on_the_results": {"known_limit": "Where our DFT code holds a lanthanide's 4f shell in the core, it uses pslibrary's PAW files with an added f projector. That projector was set by agreement with VASP, so a repeat in VASP isn't wholly independent. "}, "run_times": ["melt and quench of 2 cells with the learned potential PET-MAD, 64 runs (164 atoms): 2,552 to 5,030 s each on 4 vCPUs (AMD EPYC, Intel Xeon).", "r²SCAN relaxation in our DFT code, 128 runs (164 atoms): 147 to 1,136 s each on 16 vCPUs (AMD EPYC, Intel Xeon).", "HSE06 single point in our DFT code, 4 runs (164 atoms): 464 to 1,301 s each on 16 vCPUs (AMD EPYC, Intel Xeon)."]}